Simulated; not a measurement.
{"formula": "Ag2HgGeTeS3", "space_group": "Cm", "property": "point defect", "of": {"defect": "Te vacancy"}, "method": {"name": "HSE06 supercell at one k-point, with the atoms held where r²SCAN+rVV10 left them after a search in PBEsol, and corrected for its size", "program": "VASP 6.6.1, with our DFT code for the band gap and the permittivities, and pydefect 0.10.1 for the correction", "known_error": "Seven anion vacancies' levels were 0.5 eV from measured ones on average."}, "notes": ["Charges from +2 to −2 were calculated, in a supercell of 48 atoms whose images lie 10.8 Å apart. There, at one mean-value k-point, away from Γ, VASP relaxed 14 defect structures with PBEsol, and then, with r²SCAN+rVV10, the best at each charge that the defect held. A relaxation stops, often at its first step in the second functional, once it is predicted to gain under 4 meV more in the first or 8 meV in the second, and that gain is counted. One that runs out of steps may have up to 50 meV left. The size correction (after Kumagai and Oba) uses a static permittivity taken as 10.9 to 16.6 by axis. In our DFT code's perturbation theory with r²SCAN a polar vibration is too near zero in frequency to fix the permittivity, and that vibration is taken as real and very soft. That functional gives this crystal a direct gap of only 0.34 eV, so the permittivity is a rough one, from a coarse k-mesh that avoids the points of high symmetry.", "VASP then ran HSE06 on four of the defect's structures and on the perfect cell, with the atoms held. Those are the states that were stable in r²SCAN or might become so, and the hybrid hasn't tested any other charge. The valence-band top is the perfect cell's highest level, moved by r²SCAN's step from its k-point to the true top, and the gap of 0.8 eV is HSE06's by our DFT code. These values leave out spin–orbit coupling, which hardly changes the ground state's gap.", "Only the nearest neighbours are listed, so longer bonds may be left out.", "The remaining notes are on the crystal's structure and ground state.", "r²SCAN+rVV10 puts Cu's and Ag's filled d levels too high, so such a compound's gap is typically 0.6 to 1.1 eV too narrow, and can close."], "caution": "Some of these results are doubtful; see the notes after them.", "values": {"host_band_gap_eV": 0.8, "stable_charges": null, "transition_levels": [{"charges": "+2/0", "above_valence_band_eV": null, "below_conduction_band_eV": null}]}, "structure": {"cell": {"a": 8.299, "b": 7.956, "c": 7.139, "beta": 124.1}, "sites": [["Ag", "4b", 0, 0.1998, 0], ["Hg", "2a", 0.4423, 0, 0.477], ["Ge", "2a", 0.9406, 0, 0.4612], ["Te", "2a", 0.3139, 0, 0.7557], ["S", "2a", 0.8216, 0, 0.6726], ["S", "4b", 0.3535, 0.2756, 0.2332]], "relaxed_in": "r²SCAN+rVV10", "starting_structure": "a calculated one from the Open Quantum Materials Database"}, "ground_state": {"method": "r²SCAN+rVV10", "program": "our DFT code", "energy_above_hull_meV_per_atom": 41, "magnetic_order": "none"}, "notes_on_the_results": {"notes": ["As the Fermi level rises through the gap, the defect's charge seems to go from +2 to 0. (+2/0) isn't settled: at a charge of +1, not every starting structure settled in the search for a distortion that traps its electron. Whatever that state's energy, the charges +2 and 0 cross 0.16 eV above the valence-band top and 0.64 eV below the conduction-band bottom. The charge of 0 may not be stable at all, since the state at a charge of +1 may lie lower. No negative state was found to be stable in the gap (though the crossing (0/−1) lies only 0.04 eV inside the conduction band).", "Counting from the valence-band top, the study from r²SCAN+rVV10's energies, in the same gap, has (0/−2) at 0.70 eV.", "At a charge of +2, its nearest Ge (at first 2.59 Å away) moves about 0.55 Å outwards, its nearest Hg (at first 2.73 Å away) moves about 0.9 Å outwards, and its 2 nearest Ag (at first 2.85 Å away) move about 0.1 Å outwards. At a charge of 0, one Hg atom nearby moves 1.1 Å towards the site, and then has 1 Ge at 2.66 Å, 2 S at 2.77 to 2.84 Å and 2 Ag at 3.26 to 3.29 Å.", "Not every starting structure settled in the search for a distortion that traps an electron at a charge of +2, so a lower state at a charge of +1 may have been missed."]}, "run_times": {"this_property": ["Our DFT code, r²SCAN single point, 2 runs (8 atoms): 12 s (60 k-points) and 14 s (200 k-points) on 4 vCPUs.", "Our DFT code, r²SCAN single point with band energies (8 atoms, 128 k-points, bands at 173 k-points): 14 s on 16 vCPUs (AMD EPYC).", "Our DFT code, r²SCAN single point with band energies (8 atoms, 128 k-points, bands at 31 k-points): 16 s on 4 vCPUs (Intel Xeon 6975P-C).", "Our DFT code, HSE06 single point with band energies, 2 runs (8 atoms, 75 k-points): 67 s (bands at 5 k-points) and 78 s (bands at 4 k-points) on 16 vCPUs (AMD EPYC).", "Our DFT code, HSE06 single point (8 atoms, 75 k-points): 67 s on 16 vCPUs (AMD EPYC).", "Our DFT code, r²SCAN single point with band energies (8 atoms, 100 k-points, bands at 4 k-points): 12 s on 4 vCPUs (Intel Xeon).", "Our DFT code, r²SCAN DFPT permittivity and Born charges with their ground state (8 atoms, 45 k-points): 13 min on 4 vCPUs (Intel Xeon Platinum 8259CL).", "Our DFT code, r²SCAN DFPT Γ-point phonons with their ground state (8 atoms, 45 k-points): 52 min on 4 vCPUs (Intel Xeon).", "pydefect, finite-size charge corrections, 20 runs: 2 to 3 s each on 4 vCPUs, summing to 49 s.", "Its runs, timed or not, include those on the perfect crystal, and the semilocal search for the defect's structures."]}}